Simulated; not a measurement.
{"material": "WIr on O-terminated diamond(001)", "family": "contacts to diamond", "design": {"semiconductor": "diamond", "face": "(001)", "contact": "WIr", "termination": "O"}, "name": "WIr on O-terminated diamond(001)", "semiconductor": "diamond", "semiconductor_face": "(001)", "contact": "WIr", "contact_structure": "relaxed from COD 1523681", "contact_space_group": "Pmma", "spin": "none, so any magnetic order is left out", "terminating_element": "O", "segregated_element": null, "method": "Periodic cells of alternating semiconductor and contact, each with two interfaces and its own orientation of the contact, which takes the strain. The learned potential PET-MAD chose each cell's endings and arrangement. Our DFT code then relaxed all but the semiconductor's middle in r²SCAN (PAW, 480 eV). A barrier joins r²SCAN's Fermi level to the bulk's HSE06 band edges through the electrostatic potential in that middle, with spin–orbit coupling in the valence edge. It and the interface energy are means of the cell's two interfaces. The interface energy is against the bulk semiconductor and the strained contact, whose strain energy is the learned potential's, at the chemical potentials given, which are in the middle of any range that is left free, and against the pure element for any added atoms. That with no reservoir has each cell at the potentials that favour it least, of those that the two crystals allow. A relaxation has settled once its forces are under 0.12 eV/Å and the next step promises under 0.03 eV, or once they are under 0.35 eV/Å and two steps have gained under 0.03 eV.", "check_against_measurements": {"summary": "This method failed its comparison with measurements on such contacts. Against published hole barriers of 38 contacts on bare or terminated diamond, it was 0.62 eV off (root mean square), and 0.31 eV too high on average. The difference between two contacts or terminations was 0.66 eV off, which ties with the 0.67 eV of predicting none. Compounds and interface energies are unchecked. That comparison came before terminated faces were made to keep their order, and a rerun of most of those cases was no better. The calculated gap is 5.30 eV, against a measured 5.47 (as quoted by Baumann and Nemanich, Journal of Applied Physics 83, 2072, 1998). So these values are this method's, and aren't known to be a real contact's.", "properties": {}}, "notes": ["the interface energy includes the added atoms' binding, against their own gas or crystal, so it can be negative", "every interface is clean and at 0 K; the search lets the outer 3 to 4 Å of each crystal mix, which for a reactive metal can take up most or all of the contact, as that may be only 11 Å thick", "the search is short and can miss the lowest arrangement, and the barriers have no image lowering or band bending", "the k-mesh is shifted to leave out the zone's centre, so states at a band's very edge aren't sampled; a negative barrier means that the Fermi level lies in the band, and its size is rough", "VASP supplied the band edges' small steps from the k-mesh to the true extrema, and the spin–orbit shift", "each face has one terminating atom for each of its outer atoms, and the search favoured arrangements that keep that layer on it under the contact"], "electron_barrier_eV": 3.57, "hole_barrier_eV": 1.72, "hse06_band_gap_eV": 5.3, "interface_energy_J_per_m2": -0.28, "interface_energy_with_no_reservoir_J_per_m2": -0.28, "values_are": "means over the cells", "cells_without_a_result": 0, "barrier_standard_error_eV": 0.37, "barrier_standard_error_is": "from the 0.52 eV by which such a contact's cells usually scatter", "chemical_potentials_against_the_elements_eV": {"C": 0.0, "W": -0.3, "Ir": -0.3}, "cells": [{"contact_face": "(110)", "contact_strains_percent": [4.3, -4.0], "area_angstrom2": 25.4, "formula": "C88Ir12O8W12", "electron_barrier_eV": 3.64, "hole_barrier_eV": 1.65, "interface_energy_J_per_m2": -0.48, "rough_electron_barriers_at_the_semiconductors_upper_and_lower_faces_from_the_field_in_its_middle_eV": [3.37, 3.92], "k_mesh": [6, 6, 1], "largest_force_eV_per_angstrom": 0.258, "relaxation_settled": true, "thickest_mixed_layer_angstrom": 0.0, "contact_atoms": 24, "contact_atoms_over_3.6_angstrom_from_the_semiconductors": 20, "structure_from_the_learned_potential": {"lattice_angstrom": [[5.035, 0.0, 0.0], [0.0, 5.035, 0.0], [-0.813, 2.351, 37.149]], "species": ["Ir", "W", "Ir", "W", "Ir", "W", "O", "O", "O", "O", "C", "C", "C", "C", "C", "C", "C", "C", "C", "C", "C", "C", "C", "C", "C", "C", "C", "C", "C", "C", "C", "C", "C", "C", "C", "C", "C", "C", "C", "C", "C", "C", "C", "C", "C", "C", "C", "C", "C", "C", "C", "C", "C", "C", "C", "C", "C", "C", "C", "C", "C", "C", "C", "C", "C", "C", "C", "C", "C", "C", "C", "C", "C", "C", "C", "C", "C", "C", "C", "C", "C", "C", "C", "C", "C", "C", "C", "C", "C", "C", "C", "C", "C", "C", "C", "C", "C", "C", "O", "O", "O", "O", "W", "Ir", "Ir", "W", "W", "Ir", "W", "Ir", "W", "Ir", "W", "Ir", "W", "Ir", "W", "Ir", "W", "Ir"], "cartesian_positions_angstrom": [[3.426, 1.36, -13.762], [2.667, 3.882, -13.755], [0.235, 3.075, -12.668], [1.042, 0.609, -12.412], [3.708, 4.987, -11.563], [2.7, 2.562, -11.306], [1.397, 1.332, -10.252], [1.492, 3.765, -10.202], [3.862, 1.347, -10.079], [3.924, 3.695, -10.015], [1.717, 1.267, -8.884], [1.742, 3.777, -8.857], [3.357, 1.26, -8.799], [3.373, 3.781, -8.762], [1.342, 0.006, -8.06], [1.349, 2.521, -8.034], [3.711, 0.007, -7.994], [3.7, 2.513, -7.97], [0.015, 2.518, -7.189], [0.012, 0.004, -7.199], [2.51, 0.012, -7.047], [2.507, 2.514, -7.026], [0.006, 3.781, -6.269], [0.016, 1.26, -6.268], [2.512, 1.259, -6.178], [2.511, 3.784, -6.184], [3.789, 1.264, -5.344], [1.249, 3.779, -5.338], [1.254, 1.259, -5.327], [3.786, 3.778, -5.338], [3.79, 0.006, -4.454], [3.788, 2.518, -4.45], [1.247, 2.523, -4.445], [1.246, -0.003, -4.443], [2.518, 2.518, -3.561], [2.518, 0.0, -3.561], [0.0, 2.518, -3.561], [0.0, 0.0, -3.561], [2.518, 3.777, -2.67], [2.518, 1.259, -2.67], [0.0, 3.777, -2.67], [0.0, 1.259, -2.67], [3.777, 1.259, -1.78], [3.777, 3.777, -1.78], [1.259, 1.259, -1.78], [1.259, 3.777, -1.78], [3.777, 2.518, -0.89], [3.777, 5.036, -0.89], [1.259, 2.518, -0.89], [1.259, 5.036, -0.89], [0.0, 0.0, 0.0], [0.0, 2.518, 0.0], [2.518, 0.0, 0.0], [2.518, 2.518, 0.0], [0.0, 1.259, 0.89], [0.0, 3.777, 0.89], [2.518, 1.259, 0.89], [2.518, 3.777, 0.89], [1.259, 3.777, 1.78], [1.259, 1.259, 1.78], [3.777, 3.777, 1.78], [3.777, 1.259, 1.78], [1.259, 0.0, 2.67], [1.259, 2.518, 2.67], [3.777, 0.0, 2.67], [3.777, 2.518, 2.67], [2.518, 2.518, 3.561], [2.518, 0.0, 3.561], [5.036, 2.518, 3.561], [5.036, 0.0, 3.561], [2.518, 3.778, 4.446], [2.513, 1.258, 4.448], [-0.001, 1.26, 4.455], [5.036, 3.775, 4.454], [1.264, 1.259, 5.345], [1.267, 3.78, 5.342], [3.766, 1.261, 5.343], [3.769, 3.779, 5.338], [1.266, 2.52, 6.228], [1.263, 5.037, 6.229], [3.767, 2.522, 6.226], [3.769, 5.035, 6.226], [5.033, 2.516, 7.08], [-0.001, 5.034, 7.098], [2.515, 0.001, 7.129], [2.518, 2.518, 7.15], [-0.004, 3.747, 7.961], [5.035, 1.285, 7.964], [2.518, 3.809, 8.046], [2.516, 1.229, 8.047], [3.814, 3.788, 8.897], [3.814, 1.261, 8.897], [1.214, 3.782, 8.895], [1.217, 1.255, 8.901], [3.777, 2.525, 9.728], [1.277, 2.52, 9.736], [0.838, 5.034, 9.741], [4.205, 0.007, 9.746], [2.51, 2.518, 10.542], [5.001, 2.517, 10.58], [1.23, 5.017, 11.054], [3.835, 5.039, 11.052], [0.045, 5.006, 12.589], [4.403, 2.444, 12.918], [2.607, 4.349, 13.902], [1.904, 1.8, 13.962], [0.173, 3.572, 15.084], [4.445, 1.036, 15.116], [1.866, 0.383, 16.272], [2.644, 2.892, 16.247], [0.175, 2.172, 17.478], [4.423, 4.682, 17.478], [1.874, 4.01, 18.643], [2.651, 1.491, 18.632], [0.177, 0.762, 19.848], [4.435, 3.277, 19.858], [1.887, 2.603, 21.005], [2.654, 0.083, 21.014], [0.177, 4.34, 22.234], [4.436, 1.876, 22.241]]}, "structure_relaxed_in_r2scan": {"lattice_angstrom": [[5.035, 0.0, 0.0], [0.0, 5.035, 0.0], [-0.671, 2.251, 37.092]], "species": ["Ir", "W", "Ir", "W", "Ir", "W", "O", "O", "O", "O", "C", "C", "C", "C", "C", "C", "C", "C", "C", "C", "C", "C", "C", "C", "C", "C", "C", "C", "C", "C", "C", "C", "C", "C", "C", "C", "C", "C", "C", "C", "C", "C", "C", "C", "C", "C", "C", "C", "C", "C", "C", "C", "C", "C", "C", "C", "C", "C", "C", "C", "C", "C", "C", "C", "C", "C", "C", "C", "C", "C", "C", "C", "C", "C", "C", "C", "C", "C", "C", "C", "C", "C", "C", "C", "C", "C", "C", "C", "C", "C", "C", "C", "C", "C", "C", "C", "C", "C", "O", "O", "O", "O", "W", "Ir", "Ir", "W", "W", "Ir", "W", "Ir", "W", "Ir", "W", "Ir", "W", "Ir", "W", "Ir", "W", "Ir"], "cartesian_positions_angstrom": [[3.315, 1.448, -13.737], [2.544, 3.987, -13.79], [0.092, 3.155, -12.662], [0.904, 0.679, -12.502], [3.543, 4.963, -11.528], [2.633, 2.511, -11.381], [1.391, 1.299, -10.235], [1.48, 3.788, -10.237], [3.847, 1.34, -10.09], [3.932, 3.688, -10.027], [1.716, 1.254, -8.88], [1.746, 3.772, -8.883], [3.358, 1.263, -8.808], [3.378, 3.78, -8.782], [1.343, -0.004, -8.067], [1.345, 2.512, -8.052], [3.71, 0.006, -8.0], [3.707, 2.519, -7.981], [0.013, 2.515, -7.201], [0.014, 0.004, -7.216], [2.515, -0.001, -7.044], [2.511, 2.51, -7.038], [0.006, 3.782, -6.284], [0.011, 1.256, -6.28], [2.507, 1.254, -6.183], [2.512, 3.772, -6.188], [3.788, 1.257, -5.345], [1.249, 3.777, -5.34], [1.246, 1.254, -5.336], [3.787, 3.776, -5.344], [3.79, -0.001, -4.453], [3.789, 2.517, -4.454], [1.246, 2.515, -4.45], [1.246, -0.002, -4.447], [2.518, 2.518, -3.561], [2.518, 0.0, -3.561], [0.0, 2.518, -3.561], [0.0, 0.0, -3.561], [2.518, 3.777, -2.67], [2.518, 1.259, -2.67], [0.0, 3.777, -2.67], [0.0, 1.259, -2.67], [3.777, 1.259, -1.78], [3.777, 3.777, -1.78], [1.259, 1.259, -1.78], [1.259, 3.777, -1.78], [3.777, 2.518, -0.89], [3.777, 5.036, -0.89], [1.259, 2.518, -0.89], [1.259, 5.036, -0.89], [0.0, 0.0, 0.0], [0.0, 2.518, 0.0], [2.518, 0.0, 0.0], [2.518, 2.518, 0.0], [0.0, 1.259, 0.89], [0.0, 3.777, 0.89], [2.518, 1.259, 0.89], [2.518, 3.777, 0.89], [1.259, 3.777, 1.78], [1.259, 1.259, 1.78], [3.777, 3.777, 1.78], [3.777, 1.259, 1.78], [1.259, 0.0, 2.67], [1.259, 2.518, 2.67], [3.777, 0.0, 2.67], [3.777, 2.518, 2.67], [2.518, 2.518, 3.561], [2.518, 0.0, 3.561], [5.036, 2.518, 3.561], [5.036, 0.0, 3.561], [2.513, 3.778, 4.45], [2.518, 1.257, 4.45], [-0.001, 1.259, 4.452], [5.037, 3.776, 4.453], [1.263, 1.259, 5.34], [1.263, 3.776, 5.346], [3.772, 1.261, 5.343], [3.77, 3.778, 5.338], [1.27, 2.515, 6.233], [1.262, 5.038, 6.235], [3.768, 2.521, 6.229], [3.77, 5.035, 6.232], [5.036, 2.515, 7.086], [-0.003, 5.031, 7.107], [2.516, -0.002, 7.142], [2.521, 2.519, 7.152], [0.001, 3.745, 7.972], [5.04, 1.284, 7.97], [2.514, 3.801, 8.055], [2.516, 1.233, 8.052], [3.813, 3.78, 8.905], [3.816, 1.251, 8.907], [1.217, 3.781, 8.918], [1.22, 1.256, 8.918], [3.769, 2.516, 9.741], [1.277, 2.519, 9.76], [0.828, 5.036, 9.764], [4.212, -0.004, 9.762], [2.512, 2.517, 10.563], [4.996, 2.527, 10.594], [1.232, 5.036, 11.062], [3.839, 5.02, 11.062], [0.036, 5.054, 12.623], [4.388, 2.452, 12.942], [2.631, 4.331, 13.912], [1.954, 1.769, 13.98], [0.189, 3.534, 15.08], [4.454, 1.013, 15.119], [1.882, 0.334, 16.29], [2.675, 2.858, 16.256], [0.213, 2.153, 17.469], [4.455, 4.665, 17.459], [1.908, 3.989, 18.639], [2.689, 1.465, 18.62], [0.205, 0.746, 19.806], [4.454, 3.262, 19.82], [1.894, 2.574, 20.964], [2.701, 0.059, 20.991], [0.212, 4.358, 22.17], [4.462, 1.88, 22.196]]}}, {"contact_face": "(101)", "contact_strains_percent": [6.7, -1.9], "area_angstrom2": 38.0, "formula": "C120Ir16O12W16", "electron_barrier_eV": 3.5, "hole_barrier_eV": 1.79, "interface_energy_J_per_m2": -0.07, "rough_electron_barriers_at_the_semiconductors_upper_and_lower_faces_from_the_field_in_its_middle_eV": [3.42, 3.58], "k_mesh": [6, 4, 1], "largest_force_eV_per_angstrom": 0.284, "relaxation_settled": true, "thickest_mixed_layer_angstrom": 0.0, "contact_atoms": 32, "contact_atoms_over_3.6_angstrom_from_the_semiconductors": 28, "structure_from_the_learned_potential": {"lattice_angstrom": [[2.518, 5.035, 0.0], [-5.035, 5.035, 0.0], [-0.679, 2.904, 34.384]], "species": ["W", "W", "W", "W", "Ir", "Ir", "Ir", "Ir", "W", "W", "O", "O", "O", "O", "O", "O", "C", "C", "C", "C", "C", "C", "C", "C", "C", "C", "C", "C", "C", "C", "C", "C", "C", "C", "C", "C", "C", "C", "C", "C", "C", "C", "C", "C", "C", "C", "C", "C", "C", "C", "C", "C", "C", "C", "C", "C", "C", "C", "C", "C", "C", "C", "C", "C", "C", "C", "C", "C", "C", "C", "C", "C", "C", "C", "C", "C", "C", "C", "C", "C", "C", "C", "C", "C", "C", "C", "C", "C", "C", "C", "C", "C", "C", "C", "C", "C", "C", "C", "C", "C", "C", "C", "C", "C", "C", "C", "C", "C", "C", "C", "C", "C", "C", "C", "C", "C", "C", "C", "C", "C", "C", "C", "C", "C", "C", "C", "C", "C", "C", "C", "C", "C", "C", "C", "C", "C", "O", "O", "O", "O", "O", "O", "W", "W", "Ir", "Ir", "Ir", "Ir", "W", "W", "W", "W", "Ir", "Ir", "Ir", "Ir", "W", "W", "W", "W", "Ir", "Ir", "Ir", "Ir"], "cartesian_positions_angstrom": [[-2.508, 6.318, -15.636], [-1.289, 8.854, -15.552], [1.092, 4.78, -15.128], [-0.151, 2.251, -15.026], [-1.352, 4.386, -14.034], [-0.195, 6.886, -14.035], [-2.926, 7.924, -13.581], [-4.221, 5.463, -13.563], [0.896, 5.079, -12.481], [-1.199, 2.634, -12.154], [-0.108, 4.103, -11.115], [-2.53, 3.075, -10.86], [0.062, 1.943, -10.763], [-2.58, 9.813, -10.617], [-2.511, 5.243, -10.577], [-2.512, 7.526, -10.526], [-2.519, 3.963, -9.848], [0.005, 1.118, -9.791], [-2.541, 8.731, -9.751], [-2.504, 6.336, -9.729], [-0.015, 4.311, -9.717], [0.022, 5.855, -9.629], [-1.27, 3.867, -8.927], [-3.767, 3.791, -8.914], [1.254, 6.234, -8.905], [1.243, 3.796, -8.888], [-3.778, 6.265, -8.882], [-1.226, 6.284, -8.881], [-1.254, 2.527, -8.073], [-1.219, 7.556, -8.034], [1.218, 2.518, -8.025], [-3.769, 5.025, -7.987], [1.307, 5.02, -7.951], [-1.287, 5.046, -7.951], [-0.01, 2.523, -7.132], [-2.513, 7.555, -7.136], [-2.505, 2.526, -7.138], [0.008, 5.034, -7.093], [-5.016, 5.026, -7.083], [-2.522, 5.031, -7.085], [0.009, 6.3, -6.228], [0.001, 1.264, -6.222], [-2.511, 8.798, -6.219], [-2.522, 6.299, -6.226], [-0.001, 3.776, -6.221], [-2.512, 3.769, -6.218], [-1.256, 1.265, -5.337], [-1.256, 6.302, -5.34], [-3.774, 6.301, -5.335], [1.261, 3.768, -5.331], [-1.254, 8.802, -5.332], [-1.256, 3.774, -5.334], [1.259, 5.038, -4.45], [-1.258, 5.036, -4.45], [-3.778, 5.034, -4.449], [-3.777, 7.549, -4.444], [-1.259, 2.52, -4.445], [-1.259, 7.554, -4.445], [0.0, 0.0, -3.561], [0.0, 2.518, -3.561], [0.0, 5.036, -3.561], [0.0, 7.553, -3.561], [-2.518, 5.036, -3.561], [-2.518, 7.553, -3.561], [0.0, 1.259, -2.67], [0.0, 3.777, -2.67], [0.0, 6.294, -2.67], [-2.518, 3.777, -2.67], [-2.518, 6.294, -2.67], [-2.518, 8.812, -2.67], [-1.259, 8.812, -1.78], [-3.777, 6.294, -1.78], [1.259, 3.777, -1.78], [-1.259, 1.259, -1.78], [-1.259, 3.777, -1.78], [-1.259, 6.294, -1.78], [-3.777, 5.036, -0.89], [-3.777, 7.553, -0.89], [1.259, 5.036, -0.89], [-1.259, 2.518, -0.89], [-1.259, 5.036, -0.89], [-1.259, 7.553, -0.89], [0.0, 7.553, 0.0], [-2.518, 5.036, 0.0], [-2.518, 7.553, 0.0], [0.0, 0.0, 0.0], [0.0, 2.518, 0.0], [0.0, 5.036, 0.0], [-2.518, 3.777, 0.89], [-2.518, 6.294, 0.89], [-2.518, 8.812, 0.89], [0.0, 1.259, 0.89], [0.0, 3.777, 0.89], [0.0, 6.294, 0.89], [-1.259, 1.259, 1.78], [-1.259, 3.777, 1.78], [-1.259, 6.294, 1.78], [-1.259, 8.812, 1.78], [-3.777, 6.294, 1.78], [1.259, 3.777, 1.78], [-1.259, 2.518, 2.67], [-1.259, 5.036, 2.67], [-1.259, 7.553, 2.67], [-3.777, 5.036, 2.67], [-3.777, 7.553, 2.67], [1.259, 5.036, 2.67], [0.0, 0.0, 3.561], [0.0, 2.518, 3.561], [0.0, 5.036, 3.561], [-2.518, 2.518, 3.561], [-2.518, 5.036, 3.561], [-2.518, 7.553, 3.561], [-2.518, 8.81, 4.427], [-0.014, 3.775, 4.432], [-2.509, 3.771, 4.441], [0.015, 1.262, 4.472], [-2.531, 6.295, 4.475], [-0.0, 6.302, 4.472], [1.225, 3.782, 5.285], [-3.753, 3.768, 5.296], [-1.252, 3.764, 5.348], [-1.222, 1.26, 5.354], [-1.303, 6.299, 5.37], [-3.769, 6.301, 5.411], [1.252, 5.019, 6.171], [-1.273, 7.581, 6.237], [-3.785, 4.968, 6.235], [-1.286, 5.008, 6.246], [1.256, 2.604, 6.274], [-1.214, 2.509, 6.276], [-2.543, 9.688, 6.994], [-0.001, 5.1, 7.045], [-2.53, 8.065, 7.071], [0.002, 7.5, 7.072], [-2.557, 4.844, 7.181], [0.062, 2.623, 7.24], [-0.025, 6.288, 7.852], [0.052, 3.979, 7.93], [-2.552, 3.547, 7.918], [-2.563, 5.694, 8.168], [-0.12, 0.138, 8.284], [-2.611, 7.863, 8.455], [-4.004, 6.554, 9.211], [1.438, 4.105, 9.715], [0.263, 6.325, 10.736], [-0.99, 3.746, 10.734], [-3.84, 4.818, 11.205], [-2.517, 7.319, 11.292], [-0.012, 1.906, 12.154], [1.285, 4.425, 12.324], [-1.379, 5.348, 12.738], [-2.726, 2.847, 12.806], [-3.937, 4.955, 13.956], [-2.671, 7.443, 13.984], [0.966, 5.999, 14.395], [-0.3, 3.431, 14.382], [-2.878, 3.024, 15.531], [-1.585, 5.529, 15.51], [-4.279, 6.556, 16.066], [-3.006, 9.071, 16.028], [0.71, 6.103, 17.172], [-0.535, 3.611, 17.175], [-1.939, 7.14, 17.606], [-3.194, 4.634, 17.604]]}, "structure_relaxed_in_r2scan": {"lattice_angstrom": [[2.518, 5.035, 0.0], [-5.035, 5.035, 0.0], [-0.687, 2.799, 34.367]], "species": ["W", "W", "W", "W", "Ir", "Ir", "Ir", "Ir", "W", "W", "O", "O", "O", "O", "O", "O", "C", "C", "C", "C", "C", "C", "C", "C", "C", "C", "C", "C", "C", "C", "C", "C", "C", "C", "C", "C", "C", "C", "C", "C", "C", "C", "C", "C", "C", "C", "C", "C", "C", "C", "C", "C", "C", "C", "C", "C", "C", "C", "C", "C", "C", "C", "C", "C", "C", "C", "C", "C", "C", "C", "C", "C", "C", "C", "C", "C", "C", "C", "C", "C", "C", "C", "C", "C", "C", "C", "C", "C", "C", "C", "C", "C", "C", "C", "C", "C", "C", "C", "C", "C", "C", "C", "C", "C", "C", "C", "C", "C", "C", "C", "C", "C", "C", "C", "C", "C", "C", "C", "C", "C", "C", "C", "C", "C", "C", "C", "C", "C", "C", "C", "C", "C", "C", "C", "C", "C", "O", "O", "O", "O", "O", "O", "W", "W", "Ir", "Ir", "Ir", "Ir", "W", "W", "W", "W", "Ir", "Ir", "Ir", "Ir", "W", "W", "W", "W", "Ir", "Ir", "Ir", "Ir"], "cartesian_positions_angstrom": [[-2.546, 6.357, -15.637], [-1.344, 8.917, -15.539], [1.062, 4.821, -15.083], [-0.176, 2.307, -14.991], [-1.378, 4.403, -13.998], [-0.233, 6.894, -13.995], [-2.928, 7.903, -13.566], [-4.276, 5.499, -13.526], [0.874, 5.077, -12.454], [-1.246, 2.59, -12.138], [-0.143, 4.071, -11.12], [-2.564, 3.11, -10.874], [0.043, 1.928, -10.78], [-2.572, 9.833, -10.609], [-2.514, 5.262, -10.568], [-2.523, 7.547, -10.529], [-2.527, 3.984, -9.86], [0.005, 1.089, -9.802], [-2.538, 8.738, -9.746], [-2.504, 6.357, -9.728], [-0.021, 4.3, -9.739], [0.031, 5.865, -9.693], [-1.272, 3.866, -8.944], [-3.768, 3.801, -8.916], [1.258, 6.224, -8.912], [1.235, 3.796, -8.903], [-3.781, 6.273, -8.892], [-1.223, 6.29, -8.898], [-1.256, 2.528, -8.085], [-1.218, 7.562, -8.039], [1.216, 2.521, -8.035], [-3.777, 5.034, -7.991], [1.296, 5.021, -7.961], [-1.289, 5.053, -7.969], [-0.013, 2.525, -7.144], [-2.517, 7.556, -7.146], [-2.502, 2.528, -7.147], [0.002, 5.039, -7.107], [-5.024, 5.027, -7.092], [-2.527, 5.038, -7.098], [0.006, 6.303, -6.237], [-0.002, 1.267, -6.235], [-2.511, 8.802, -6.228], [-2.521, 6.304, -6.234], [-0.003, 3.779, -6.235], [-2.511, 3.775, -6.229], [-1.257, 1.265, -5.344], [-1.257, 6.302, -5.346], [-3.778, 6.305, -5.344], [1.259, 3.771, -5.342], [-1.255, 8.803, -5.34], [-1.254, 3.776, -5.341], [1.258, 5.038, -4.454], [-1.259, 5.037, -4.453], [-3.776, 5.037, -4.454], [-3.777, 7.554, -4.449], [-1.26, 2.52, -4.449], [-1.257, 7.553, -4.449], [0.0, 0.0, -3.561], [0.0, 2.518, -3.561], [0.0, 5.036, -3.561], [0.0, 7.553, -3.561], [-2.518, 5.036, -3.561], [-2.518, 7.553, -3.561], [0.0, 1.259, -2.67], [0.0, 3.777, -2.67], [0.0, 6.294, -2.67], [-2.518, 3.777, -2.67], [-2.518, 6.294, -2.67], [-2.518, 8.812, -2.67], [-1.259, 8.812, -1.78], [-3.777, 6.294, -1.78], [1.259, 3.777, -1.78], [-1.259, 1.259, -1.78], [-1.259, 3.777, -1.78], [-1.259, 6.294, -1.78], [-3.777, 5.036, -0.89], [-3.777, 7.553, -0.89], [1.259, 5.036, -0.89], [-1.259, 2.518, -0.89], [-1.259, 5.036, -0.89], [-1.259, 7.553, -0.89], [0.0, 7.553, 0.0], [-2.518, 5.036, 0.0], [-2.518, 7.553, 0.0], [0.0, 0.0, 0.0], [0.0, 2.518, 0.0], [0.0, 5.036, 0.0], [-2.518, 3.777, 0.89], [-2.518, 6.294, 0.89], [-2.518, 8.812, 0.89], [0.0, 1.259, 0.89], [0.0, 3.777, 0.89], [0.0, 6.294, 0.89], [-1.259, 1.259, 1.78], [-1.259, 3.777, 1.78], [-1.259, 6.294, 1.78], [-1.259, 8.812, 1.78], [-3.777, 6.294, 1.78], [1.259, 3.777, 1.78], [-1.259, 2.518, 2.67], [-1.259, 5.036, 2.67], [-1.259, 7.553, 2.67], [-3.777, 5.036, 2.67], [-3.777, 7.553, 2.67], [1.259, 5.036, 2.67], [0.0, 0.0, 3.561], [0.0, 2.518, 3.561], [0.0, 5.036, 3.561], [-2.518, 2.518, 3.561], [-2.518, 5.036, 3.561], [-2.518, 7.553, 3.561], [-2.519, 8.809, 4.425], [-0.009, 3.773, 4.427], [-2.507, 3.77, 4.436], [0.017, 1.264, 4.469], [-2.528, 6.297, 4.47], [0.0, 6.302, 4.473], [1.225, 3.778, 5.281], [-3.754, 3.765, 5.292], [-1.248, 3.763, 5.339], [-1.217, 1.262, 5.356], [-1.304, 6.294, 5.373], [-3.764, 6.301, 5.408], [1.259, 5.015, 6.173], [-1.274, 7.58, 6.237], [-3.779, 4.967, 6.236], [-1.28, 5.006, 6.242], [1.255, 2.602, 6.275], [-1.208, 2.509, 6.274], [-2.538, 9.688, 7.004], [0.003, 5.094, 7.048], [-2.529, 8.059, 7.076], [0.006, 7.492, 7.065], [-2.546, 4.834, 7.173], [0.063, 2.635, 7.232], [0.0, 6.283, 7.851], [0.036, 3.988, 7.924], [-2.534, 3.551, 7.9], [-2.567, 5.708, 8.144], [-0.116, 0.13, 8.292], [-2.593, 7.854, 8.45], [-3.957, 6.543, 9.241], [1.438, 4.086, 9.729], [0.183, 6.264, 10.782], [-0.979, 3.631, 10.745], [-3.909, 4.723, 11.236], [-2.571, 7.245, 11.296], [-0.082, 1.782, 12.188], [1.209, 4.305, 12.336], [-1.432, 5.241, 12.782], [-2.756, 2.764, 12.863], [-3.968, 4.884, 13.973], [-2.705, 7.36, 13.998], [0.908, 5.889, 14.41], [-0.334, 3.33, 14.399], [-2.94, 2.929, 15.556], [-1.617, 5.446, 15.517], [-4.346, 6.474, 16.094], [-3.043, 9.002, 16.049], [0.674, 6.043, 17.194], [-0.607, 3.551, 17.205], [-1.998, 7.044, 17.633], [-3.272, 4.559, 17.629]]}}], "run_times": ["structure search with the learned potential PET-MAD, 2 runs (120 to 164 atoms): 780 to 1,190 s each on 16 vCPUs (AMD EPYC, Intel Xeon).", "r²SCAN relaxation in our DFT code, 2 runs (120 to 164 atoms): 391 to 769 s each on 16 vCPUs (AMD EPYC, Intel Xeon).", "r²SCAN single point in our DFT code, 2 runs (120 to 164 atoms): 415 to 642 s each on 16 vCPUs (AMD EPYC)."]}